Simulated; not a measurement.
{"formula": "Cu6Au2Zn", "space_group": "C2/m", "property": "relaxed structure and formation energy", "method": {"name": "r²SCAN", "program": "dft", "known_error": "On alloys and other crystals with few anions or none in our tests, it missed measured formation enthalpies by 0.05 eV per atom and volumes by 1.5% on average. Its competing phases and elements may have used any of our builds. Put on one zero, their energies agreed within 0.13 meV per atom in nine of ten, but about one magnetic run in fifty ended in another state."}, "notes": ["A learned potential took the relaxation's first steps, and DFT finished it. No distortion of lower symmetry was looked for, except any that an order of spins or orbitals brings, so the crystal may be unstable against one.", "The values with spin–orbit coupling rest on a further run, with no atom moved. All the others leave it out.", "The hull is built from a list of measured and predicted phases of these elements, in the same method. Most of those were relaxed by a learned potential and then loosely by DFT, which in a few left the potential's cell as it was.", "In our tests the cohesive energies of 22 transition metals missed by 0.4 eV per atom on average, and a compound carries its elements' errors in proportion.", "The states at the Fermi level are averaged over about 0.1 eV.", "A label such as Cu1 counts that element's sites, in the structure's order.", "The formation energy is relative to fcc Cu, fcc Au and hcp Zn.", "Our list of phases has no other structure of this formula, so none was compared."], "structure": {"cell": {"a": 7.599, "b": 4.971, "c": 6.621, "beta": 103.54}, "sites": [["Cu", "4i", 0.248, 0, 0.4963], ["Cu", "8j", 0.0366, 0.2552, 0.687], ["Au", "4i", 0.3186, 0, 0.9142], ["Zn", "2a", 0, 0, 0]], "relaxed_in": "r²SCAN", "before_relaxation": {"source": "a calculated one from the Alexandria database", "space_group": "C2/m", "cell": {"a": 7.657, "b": 5.025, "c": 6.77, "beta": 103.13}, "sites": [["Cu", "4i", 0.2485, 0, 0.4959], ["Cu", "8j", 0.0363, 0.2544, 0.6867], ["Au", "4i", 0.3192, 0, 0.9111], ["Zn", "2a", 0, 0, 0]]}}, "values": {"formation_energy_eV_per_atom": 0.0, "energy_above_hull_meV_per_atom": 73, "cohesive_energy_eV_per_atom": 3.52, "band_gap_eV": 0.0, "states_at_fermi_level_per_eV_per_atom": 0.27, "unenhanced_sommerfeld_coefficient_mJ_per_K2_per_mol_of_atoms": 0.64, "density_g_per_cm3": 11.48, "volume_Å3_per_atom": 13.51, "magnetic_order": "none", "formation_energy_with_spin_orbit_eV_per_atom": -0.006, "band_gap_with_spin_orbit_eV": 0.0, "states_at_fermi_level_with_spin_orbit_per_eV_per_atom": 0.27, "dimensions_of_bonding": 3, "is_polar": false, "nearest_neighbours_Å": {"Cu–Cu": 2.41, "Cu–Zn": 2.5, "Au–Zn": 2.61}, "neighbours": {"Cu1": "10 Cu at 2.49 to 2.60 Å and 1 Au at 2.69 Å", "Cu2": "7 Cu at 2.41 to 2.60 Å, 1 Zn at 2.50 Å and 3 Au (1 at 2.64, 1 at 2.77 and 1 at 2.88 Å)", "Au": "3 Zn (1 at 2.61 and 2 at 2.83 Å), 7 Cu at 2.64 to 2.88 Å and 3 Au (1 at 2.72 and 2 at 3.02 Å)", "Zn": "4 Cu at 2.50 Å and 6 Au (2 at 2.61 and 4 at 2.83 Å)"}, "lowest_mixture_of_other_formulas": [{"formula": "Cu3Au", "space_group": "Pm-3m", "share_of_atoms": 0.444, "formation_energy_eV_per_atom": -0.041, "structure_is_from": "the Materials Project"}, {"formula": "Cu2AuZn", "space_group": "P4/mmm", "share_of_atoms": 0.444, "formation_energy_eV_per_atom": -0.124, "structure_is_from": "Alexandria"}, {"formula": "Cu", "share_of_atoms": 0.111}], "energy_above_that_mixture_meV_per_atom": 73}, "notes_on_the_results": {"notes": ["No lower state came from starting with parallel spins."]}, "run_times": {"relaxation_and_ground_state": ["The learned potential PET-MAD, first guess at the structure, which DFT may not use (9 atoms): 13 s on 4 vCPUs (Intel Xeon).", "r²SCAN single point, 2 runs (9 atoms): 15 s (75 k-points, spin-polarised) and 16 s (288 k-points, light settings) on 4 vCPUs (Intel Xeon).", "r²SCAN single point, 3 runs (9 atoms): from 8 s to 16 s (both of those: 288 k-points, spin-polarised, light settings) on 16 vCPUs (Intel Xeon), summing to 38 s.", "r²SCAN relaxation, 2 runs (9 atoms, 5 steps): 17 s (300 k-points) and 21 s (726 k-points) on 16 vCPUs (Intel Xeon).", "r²SCAN single point with band energies (9 atoms, 405 k-points, bands at 516 k-points): 17 s on 16 vCPUs (Intel Xeon).", "r²SCAN single point with density of states (9 atoms, 180 k-points, 1,440-point k-mesh for the density of states): 25 s on 16 vCPUs (Intel Xeon).", "r²SCAN+SOC single point with density of states (9 atoms, 180 k-points, 1,440-point k-mesh for the density of states): 70 s on 16 vCPUs (Intel Xeon).", "Together these used 53 vCPU-minutes."]}}